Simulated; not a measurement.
{"formula": "Al2O3", "crystal": "Al2O3", "space_group": "R-3c", "property": "how much a point defect lowers the lattice thermal conductivity", "of": {"defect": "Na between the atoms", "charge": 1, "unpaired_electrons": 0, "masses_amu": {"Na": 23.0}, "1e20_per_cm3_as_percent_of_the_atoms": 0.085}, "series": ["Defects between the atoms in Al2O3, at a charge of +1, as scatterers of heat", "Na between the atoms in Al2O3, at each charge, as a scatterer of heat", "Na between the atoms in different crystals, at a charge of +1, as a scatterer of heat"], "method": {"programs": "VASP 6.6.1 for the forces, phono3py 4.13 for three-phonon scattering and the Boltzmann equation, FourPhonon 1.3 for four-phonon scattering, and our own scripts for the sum over the three lowest branches, isotope scattering (by Tamura's formula), relaxations, force constants and T-matrix", "steps": ["The defect's spin and starting structure were taken from a separate search of ours in VASP, among several structures.", "It was relaxed in r²SCAN in supercells of 80 and 160 sites, and from r²SCAN's structure in HSE06 and in PBEsol in 80, each at that method's own lattice constants, in a uniform background charge. Its distances and stretching constants are given for the large supercell in r²SCAN, and for the small one in the other two.", "In each of those, force constants were calculated for the guest and its first neighbours, and for any far-moved or spin-bearing atoms and their neighbours, by moves of ±0.02 Å, with symmetry used for equivalent atoms. In r²SCAN's small supercell that was done for the nearest 15 atoms, out to about the second neighbours, and every method takes the outer ones' part from there. HSE06 and PBEsol take the change from the small supercell to the large one from r²SCAN. Further out, to about 8 Å, the change in the force constants comes from the defect's strain and the pure crystal's third-order constants.", "Each phonon's rate of scattering is the T-matrix's, which holds to all orders for one defect in an endless crystal (after Mingo and others, 2010). It's averaged over the defect's orientations, multiplied by the concentration, and added to the phonon's other rates. A rate that is given for a frequency is a weighted mean over the phonons within about 12% of it, each scaled to it as the fourth power (or within about 20% and as the square, for the pure crystal's). So near a sharp resonance it can be far from the rate at that very frequency. Mass and bonds interfere, so their separate parts don't add up to the whole. A resonance here is a frequency at which one scattering channel's phase shift rises through an odd multiple of π/2, where that channel scatters as strongly as it can. It may be sharp or very broad, and is counted only if the shift goes on by at least 0.1π before it falls back. The shifts are found with the crystal's spectrum smoothed over about 0.2% of its highest frequency, so a resonance that needs a sharper feature of that spectrum, such as a flat band's edge, isn't counted. In 200 tests on coarser grids of frequencies and wavevectors, 96% gave the same result within 3%. In the others the lowest resonance moved by up to 60%, or was found on only one grid.", "The pure crystal was relaxed in each method, at 0 K and with no thermal expansion. HSE06's was relaxed in r²SCAN with the hybrid's change in the forces and stress added, as found in a supercell of 80 atoms.", "Its harmonic force constants come from moving each atom by ±0.02 Å, in r²SCAN in a supercell of 160 atoms. HSE06's and PBEsol's are those, plus the method's own difference from r²SCAN in 80 atoms. Each supercell has one k-point, away from Γ, and a cutoff of 420 eV. The dipoles' long-range part has VASP's Born charges in PBEsol, and the electronic permittivity in r²SCAN from our DFT code. It's multiplied by 1.01 in HSE06 and 0.92 in PBEsol, as fitted to their distant force constants.", "Its third- and fourth-order constants were fitted to the forces in small, randomly shaken supercells, in r²SCAN and in PBEsol. HSE06 has no fit of its own. It takes r²SCAN's, with the third order multiplied by 0.99, the ratio of the two methods' cubic forces in one shaken supercell.", "The conductivity is the lattice's alone, with three-phonon, four-phonon and natural isotope scattering, and is a mean over directions unless one is named. Relaxation times were summed over a mesh of 2,535 wavevectors, except in the three lowest branches, which our own script summed over 6,000 distinct ones that crowd towards Γ. There the three- and four-phonon rates are interpolated, with the three-phonon ones near Γ calculated on meshes two and four times as fine. For longer waves than were calculated, both are taken to fall as the square of the frequency. What the full solution of the Boltzmann equation adds to the relaxation times' result was taken from a mesh of 441 wavevectors, and the tunnelling between branches was added."], "known_error": "This method missed our pass mark against measurements at 300 K. For 11 impurities that give few free carriers, r²SCAN's added thermal resistivity is typically off by a factor of 1.6, either way, where the mark was 1.5. The worst three are off by 2.5 to 3, and the conductivity itself typically by 22%. Of 21 pairs of their samples that differ clearly, 15 are in the right order. A twelfth impurity gave no result. No oxide or interstitial is in that check. It's much worse for dopants that give free carriers. For five in Si, 3C-SiC and GaN, the measured added resistivity is typically four times r²SCAN's, and can be far more, probably because the carriers' own scattering is left out. So these values aren't those of a crystal with that many free carriers. The change in the force constants is cut off beyond the nearest atoms, in every method alike. Against r²SCAN's own forces for a frozen sound wave, on ten dopants, that put the bonds' part of the scattering off by about 10% in the middle of the acoustic band, and by a typical factor of 1.5 (2.7 at worst) at the lowest frequencies tested, either way. Against published calculations of 12 defects, r²SCAN's added resistivity is within 40% for nine. For three shallow dopants it's about two to four times smaller than theirs, which we haven't explained."}, "results": {"r²SCAN": {"mean_conductivity_at_300_K_without_free_carriers_W_per_m_K": {"pure": 38.8, "1e17 per cm³": 38.8, "1e18 per cm³": 38.8, "1e19 per cm³": 38.1, "1e20 per cm³": 33.6, "1e21 per cm³": 22.1}, "defects_per_cm3_that_lower_it_by": {"a tenth": 6.7e+19, "half": "over 1e21"}, "with_1e20_defects_per_cm3": {"fall_at_300_K_percent": 14, "added_thermal_resistivity_at_300_K_m_K_per_kW": 4.0, "conductivity_at_300_K_with_part_of_the_scattering_W_per_m_K": {"the change of the bonds alone, as if the guest had no mass": 33.7}, "other_conductivities_W_per_m_K": {"across c, at 300 K": {"pure": 38.9, "with_defects": 33.8}, "along c, at 300 K": {"pure": 38.7, "with_defects": 33.2}, "at 200 K": {"pure": 76.0, "with_defects": 61.0}, "at 400 K": {"pure": 26.5, "with_defects": 23.9}, "at 600 K": {"pure": 16.7, "with_defects": 15.7}, "with boundaries that limit free paths to 20 nm, at 300 K": {"pure": 13.3, "with_defects": 11.4}, "with boundaries that limit free paths to 100 nm, at 300 K": {"pure": 22.5, "with_defects": 18.7}, "with boundaries that limit free paths to 1000 nm, at 300 K": {"pure": 32.2, "with_defects": 27.2}}, "below_which_half_of_the_heat_is_carried_by_relaxation_times_at_300_K": {"frequency_THz": {"pure": 5.1}, "free_path_nm": {"pure": 53}}, "mean_scattering_rates_of_phonons_at_300_K_per_ns": {"2 THz": {"by_their_bonds_alone": 0.24, "in_the_pure_crystal": 33}, "3 THz": {"by_the_defects": 1.4, "by_their_bonds_alone": 1.2, "in_the_pure_crystal": 75}, "4 THz": {"by_the_defects": 4.8, "by_their_bonds_alone": 4.3}, "6 THz": {"by_their_bonds_alone": 36, "in_the_pure_crystal": 260}, "8 THz": {"by_their_bonds_alone": 120, "in_the_pure_crystal": 360}, "12 THz": {"in_the_pure_crystal": 350}}}, "lowest_resonance": {"frequency_THz": 7.7}, "the_guest's_neighbours": [{"to": "6 O", "distance_Å": 2.03, "stretching_constant_eV_per_Å2": 7.4}, {"to": "2 Al", "distance_Å": 2.2, "stretching_constant_eV_per_Å2": 7.6}], "principal_stiffnesses_against_moving_that_atom_alone_eV_per_Å2": {"Na": [16.6, 16.6, 29.5]}}, "HSE06": {"mean_conductivity_at_300_K_without_free_carriers_W_per_m_K": {"pure": 36.7, "1e17 per cm³": 36.7, "1e18 per cm³": 36.6, "1e19 per cm³": 36.0, "1e20 per cm³": 31.8, "1e21 per cm³": 20.8}, "defects_per_cm3_that_lower_it_by": {"a tenth": 6.8e+19, "half": "over 1e21"}, "with_1e20_defects_per_cm3": {"fall_at_300_K_percent": 13, "added_thermal_resistivity_at_300_K_m_K_per_kW": 4.2, "conductivity_at_300_K_with_part_of_the_scattering_W_per_m_K": {"the change of the bonds alone, as if the guest had no mass": 31.9}, "other_conductivities_W_per_m_K": {"across c, at 300 K": {"pure": 36.7, "with_defects": 31.9}, "along c, at 300 K": {"pure": 36.6, "with_defects": 31.5}, "at 200 K": {"pure": 71.3, "with_defects": 57.2}, "at 400 K": {"pure": 25.2, "with_defects": 22.7}, "at 600 K": {"pure": 15.9, "with_defects": 14.9}, "with boundaries that limit free paths to 20 nm, at 300 K": {"pure": 12.9, "with_defects": 11.0}, "with boundaries that limit free paths to 100 nm, at 300 K": {"pure": 21.5, "with_defects": 17.9}, "with boundaries that limit free paths to 1000 nm, at 300 K": {"pure": 30.5, "with_defects": 25.8}}, "below_which_half_of_the_heat_is_carried_by_relaxation_times_at_300_K": {"frequency_THz": {"pure": 5.1}, "free_path_nm": {"pure": 51}}, "mean_scattering_rates_of_phonons_at_300_K_per_ns": {"2 THz": {"in_the_pure_crystal": 35}, "3 THz": {"in_the_pure_crystal": 80}, "6 THz": {"in_the_pure_crystal": 280}, "8 THz": {"in_the_pure_crystal": 380}, "12 THz": {"in_the_pure_crystal": 380}}}, "lowest_resonance": {"frequency_THz": 7.6}, "the_guest's_neighbours": [{"to": "6 O", "distance_Å": 2.03, "stretching_constant_eV_per_Å2": 7.3}, {"to": "2 Al", "distance_Å": 2.21, "stretching_constant_eV_per_Å2": 7.6}], "principal_stiffnesses_against_moving_that_atom_alone_eV_per_Å2": {"Na": [16.5, 16.5, 29.5]}}, "PBEsol": {"mean_conductivity_at_300_K_without_free_carriers_W_per_m_K": {"pure": 35.9, "1e17 per cm³": 35.9, "1e18 per cm³": 35.8, "1e19 per cm³": 35.2, "1e20 per cm³": 31.0, "1e21 per cm³": 20.2}, "defects_per_cm3_that_lower_it_by": {"a tenth": 6.7e+19, "half": "over 1e21"}, "with_1e20_defects_per_cm3": {"fall_at_300_K_percent": 14, "added_thermal_resistivity_at_300_K_m_K_per_kW": 4.4, "conductivity_at_300_K_with_part_of_the_scattering_W_per_m_K": {"the change of the bonds alone, as if the guest had no mass": 31.2}, "other_conductivities_W_per_m_K": {"across c, at 300 K": {"pure": 36.1, "with_defects": 31.4}, "along c, at 300 K": {"pure": 35.5, "with_defects": 30.4}, "at 200 K": {"pure": 69.5, "with_defects": 55.6}, "at 400 K": {"pure": 24.7, "with_defects": 22.2}, "at 600 K": {"pure": 15.6, "with_defects": 14.6}, "with boundaries that limit free paths to 20 nm, at 300 K": {"pure": 12.7, "with_defects": 10.9}, "with boundaries that limit free paths to 100 nm, at 300 K": {"pure": 21.2, "with_defects": 17.6}, "with boundaries that limit free paths to 1000 nm, at 300 K": {"pure": 29.9, "with_defects": 25.3}}, "below_which_half_of_the_heat_is_carried_by_relaxation_times_at_300_K": {"frequency_THz": {"pure": 5.0}, "free_path_nm": {"pure": 49}}, "mean_scattering_rates_of_phonons_at_300_K_per_ns": {"2 THz": {"in_the_pure_crystal": 36}, "3 THz": {"in_the_pure_crystal": 81}, "6 THz": {"in_the_pure_crystal": 280}, "8 THz": {"in_the_pure_crystal": 360}, "12 THz": {"in_the_pure_crystal": 380}}}, "lowest_resonance": {"frequency_THz": 7.2}, "the_guest's_neighbours": [{"to": "6 O", "distance_Å": 2.04, "stretching_constant_eV_per_Å2": 6.8}, {"to": "2 Al", "distance_Å": 2.21, "stretching_constant_eV_per_Å2": 7.4}], "principal_stiffnesses_against_moving_that_atom_alone_eV_per_Å2": {"Na": [15.3, 15.3, 28.1]}}}, "structure": {"host": {"cell_in_Å": {"r²SCAN": {"a": 4.754, "c": 12.98}, "HSE06": {"a": 4.751, "c": 12.973}, "PBEsol": {"a": 4.773, "c": 13.008}}, "sites_in_r²SCAN": [["Al", "12c", 0.0, 0.0, 0.1482], ["O", "18e", 0.3063, 0.0, 0.25]], "starting_structure": "a measured one from the Crystallography Open Database"}, "the_guest's_place_in_r²SCAN_as_fractions_of_the_cell": [0.667, 0.333, 0.333], "nearby_atoms_in_r²SCAN_in_Å_from_the_guest_with_x_along_a_and_y_in_the_plane_of_a_and_b": [["Na", 0.0, 0.0, 0.0], ["O", 1.66, -0.08, -1.16], ["O", 0.9, 1.4, 1.16], ["O", -1.66, 0.08, 1.16], ["O", 0.76, -1.48, 1.16], ["O", -0.9, -1.4, -1.16], ["O", -0.76, 1.48, -1.16], ["Al", 0.0, 0.0, 2.2], ["Al", 0.0, 0.0, -2.2], ["Al", 0.01, 2.79, 0.25], ["Al", 2.41, -1.4, 0.25], ["Al", -2.41, 1.4, -0.25], ["Al", -0.01, -2.79, -0.25], ["Al", -2.42, -1.39, 0.25], ["Al", 2.42, 1.39, -0.25]]}, "notes": {"on all the methods": ["These values are for this defect alone, spread at random, with no clusters or precipitates. The higher concentrations may be far more than the crystal can dissolve.", "A charged defect comes with free carriers or with other defects that balance its charge, and their own scattering is left out, as is any heat that carriers conduct. For a shallow dopant, the free carriers can scatter more than the dopant does.", "The charge's pull on the ions is included only within the supercell. In 16 tests in r²SCAN, carrying it on to 11 Å by Coulomb's law typically raised the added resistivity by about 10% (from −4 to +21%), so it's probably a little low here, unless other charges screen that pull. The rates at the lowest frequencies typically rose by half, and at most nearly threefold, while some others fell. In 56 more tests it moved the lowest resonance by over 10% in about a tenth, and at most by a factor of two.", "Spin–orbit coupling is left out.", "In r²SCAN, the added resistivity at 1e20 per cm³ changes by 0.3% without the finest mesh of wavevectors, by relaxation times, and by 0.62% if the second neighbours' own force constants come from the strain alone.", "One of the pure crystal's shear moduli can be found from its long waves in two ways, which elasticity requires to agree. As speeds of sound, they differ by 7% in r²SCAN, probably from errors in the supercell's most distant force constants. ", "The pure crystal's own force constants and scattering rates were calculated once beforehand, in 304 core-hours, which the runs below leave out.", "VASP prints its BRMIX warning once in a charged cell's first, rough run, since that starts from neutral atoms' density. That one is harmless."]}, "run_times": ["r²SCAN relaxation in VASP, 2 runs (81 to 161 atoms): 721 to 1,980 s each on 16 vCPUs (AMD EPYC).", "r²SCAN force constants in VASP, 3 runs (81 to 161 atoms): 1,231 to 1,841 s each on 16 vCPUs (AMD EPYC, Intel Xeon).", "the change in the force constants, and the supercell's stability, 4 runs: 1 to 3 s each on 4 vCPUs (AMD EPYC, Intel Xeon).", "the T-matrix, and the Boltzmann equation in phono3py, 3 runs: 183 to 258 s each on 16 vCPUs (AMD EPYC, Intel Xeon).", "the scattering's phase shifts, for any resonances, 3 runs: 53 to 74 s each on 16 vCPUs (AMD EPYC).", "HSE06 relaxation in VASP (81 atoms): 515 s on 16 vCPUs (AMD EPYC).", "HSE06 force constants in VASP (81 atoms): 2,370 s on 16 vCPUs (AMD EPYC).", "PBEsol relaxation in VASP (81 atoms): 94 s on 16 vCPUs (AMD EPYC).", "PBEsol force constants in VASP (81 atoms): 428 s on 16 vCPUs (AMD EPYC)."]}